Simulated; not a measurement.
{"formula": "K2PaTe3", "space_group": "C2/m", "property": "electric field gradients and quadrupole couplings", "method": {"name": "r²SCAN+rVV10", "program": "dft", "known_error": "In our tests on 74 crystals, none a known magnet or with a U, 83 quadrupole couplings lay typically 10% from the measured ones, but small ones can be far off, and in four salts with nearly degenerate d orbitals Fe's Mössbauer splittings were mostly 1.6 to 3 times too large."}, "notes": ["The gradients are for atoms at rest. Vzz is the tensor's principal value of largest size. A coupling is the size of eQVzz/h, for the isotope's tabulated quadrupole moment Q (Stone, IAEA, INDC(NDS)-0833, 2021). A site's number counts its element's sites in the structure's order.", "Spin–orbit coupling is left out, which can move the gradients at and beside Pa and Te. In our tests it moved some heavy elements' by next to nothing, and Bi's in Bi₂Se₃ by over half.", "The gradients are those of the magnetic state, whose order, uneven filling of the orbitals or slight distortion can give a site a gradient or an asymmetry that the structure's symmetry forbids. Where it makes a site's atoms differ, the largest is given. An NQR line leaves out the hyperfine field of that order, which would split it.", "The remaining notes are on the crystal's structure and ground state.", "Few compounds of Pa have been made, so a missing competing phase is likelier than usual.", "A partly filled 5f shell has several states in r²SCAN, and a calculation can end in one that is up to 0.1 eV per atom above the lowest, with another gap and another ranking of the magnetic orders.", "With moments on an open 5f shell, the gap in r²SCAN+rVV10 was typically one to two thirds of HSE06's in our tests, both without spin–orbit coupling, which may narrow them.", "With spin–orbit coupling a gap in r²SCAN+rVV10 is usually too narrow, so it needn't be nearer the real one than the gap without.", "r²SCAN+rVV10 can choose the wrong magnetic order, or give one to a crystal that really has none."], "caution": "The crystal's structure or ground state is in some doubt; see the notes after the results.", "values": {"sites": {"K1": {"Vzz_1e21_V_per_m2": -1.76, "asymmetry": 0.17, "Vzz_axis": "towards a neighbouring Te", "isotope": "39K", "quadrupole_coupling_size_MHz": 2.57, "highest_NQR_line_MHz": 1.29}, "K2": {"Vzz_1e21_V_per_m2": 0.76, "asymmetry": 0.17, "Vzz_axis": "at 64° to its shortest bond (to Te)", "isotope": "39K", "quadrupole_coupling_size_MHz": 1.11, "highest_NQR_line_MHz": 0.558}, "K3": {"Vzz_1e21_V_per_m2": -1.03, "asymmetry": 0.76, "Vzz_axis": "at 42° to its shortest bond (to Te)", "isotope": "39K", "quadrupole_coupling_size_MHz": 1.5, "highest_NQR_line_MHz": 0.822}, "Pa": {"Vzz_1e21_V_per_m2": null}, "Te1": {"Vzz_1e21_V_per_m2": -3.86, "asymmetry": 0.15}, "Te2": {"Vzz_1e21_V_per_m2": -3.01, "asymmetry": 0.2}}}, "structure": {"cell": {"a": 8.078, "b": 13.987, "c": 8.471, "beta": 108.64}, "sites": [["K", "2a", 0, 0, 0], ["K", "2d", 0, 0.5, 0.5], ["K", "4g", 0, 0.3452, 0], ["Pa", "4h", 0, 0.1682, 0.5], ["Te", "4i", 0.2088, 0, 0.7144], ["Te", "8j", 0.2435, 0.1823, 0.2806]], "relaxed_in": "r²SCAN+rVV10", "starting_structure": "a calculated one from the Alexandria database"}, "ground_state": {"method": "r²SCAN+rVV10", "program": "dft", "energy_above_hull_meV_per_atom": 0, "magnetic_order": "antiferromagnetic"}, "notes_on_the_results": {"notes": ["In 10²¹ V/m², Vzz comes out as +0.73 (asymmetry 0.33) at Pa. That isn't given as a value, since the f shell may be partly filled, and this calculation can't be relied on for which of its orbitals are filled.", "The remaining notes are on the crystal's structure and ground state.", "The ground state's moments on protactinium are the spins alone, without the orbital moments that spin–orbit coupling brings. The real moments on protactinium, and their order, may be quite different, or they may vanish.", "The ground state's band edges weren't searched for again with spin–orbit coupling, so its gap with that may be too wide."]}, "run_times": {"this_property": ["r²SCAN+rVV10 single point with electric field gradients (24 atoms, 50 k-points, spin-polarised): 2.5 min on 16 vCPUs (Intel Xeon)."]}}